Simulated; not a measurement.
{"formula": "SrMg3(CO3)4", "space_group": "R32", "property": "second-order optical susceptibility", "method": {"name": "r²SCAN perturbation theory to third order, for the electrons at low frequency with the ions held", "program": "The DFT code, with our own scripts for the figures over directions", "known_error": "In our tests on 17 crystals with gaps over 1.5 eV in r²SCAN, a main entry was typically 15% from the one measured with infrared light and at worst 3 times it, in NaNO₂, and small entries were far rougher."}, "notes": ["The response has local fields but no excitons, and keeps r²SCAN's own gap, which is about 5.7 eV on its k-mesh, though a mesh can miss the band edges.", "d is half of χ⁽²⁾, in Voigt's notation with x along a and z along c. Symmetry, and Kleinman's at low frequency, gives the entries that aren't listed, and all change sign in the inverted crystal.", "A powder's d is Kurtz and Perry's root mean square over orientations, which ignores phase matching. The largest d is a size, without its sign.", "Miller's ratio is the powder's d over the cube of the mean linear susceptibility.", "The remaining notes are on the crystal's structure and ground state.", "The gap in r²SCAN is typically 20 to 30% too narrow, by our tests."], "structure": {"cell": {"a": 9.576, "c": 7.902}, "sites": [["Sr", "3a", 0, 0, 0], ["Mg", "9d", 0.5466, 0, 0], ["C", "3b", 0, 0, 0.5], ["C", "9e", 0.4517, 0, 0.5], ["O", "9e", 0.5874, 0, 0.5], ["O", "9e", 0.8654, 0, 0.5], ["O", "18f", 0.0124, 0.2131, 0.1899]], "relaxed_in": "r²SCAN", "starting_structure": "a calculated one from the Alexandria database"}, "values": {"powder_d_pm_per_V": 0.97, "largest_d_with_pump_and_harmonic_polarised_alike_pm_per_V": 1.4, "light_polarised_for_that_d": "along a", "d_pm_per_V": {"d11": 1.4}, "refractive_indices_for_light_polarised": {"across c": 1.675, "along c": 1.513}, "miller_ratio_pm_per_V": 0.222}, "ground_state": {"method": "r²SCAN", "program": "dft", "energy_above_hull_meV_per_atom": 13, "magnetic_order": "none"}, "run_times": {"this_property": ["r²SCAN DFPT Raman tensors and χ⁽²⁾ with their ground state (20 atoms, 3×3×3 k-mesh, further k-points of its own for the field's response): 28 s on 16 vCPUs (AMD EPYC)."]}}